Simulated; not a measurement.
{"step": "NH3* + F* → NH2* + HF*", "face": "NbSi₂(10-12)", "about": "Part of a network of reactions for the thermal atomic layer deposition of NbSi2 on itself. The slab was cut from the crystal at rev-vdW-DF2's lattice (a = 4.810, c = 6.607 Å), and is 7.6 Å thick, with its lowest 52% of atoms held and Si outermost. In rev-vdW-DF2 it had the lowest surface energy, by only 1 to 3%, of 24 endings of 6 low-index faces that aren't polar, each in its smallest cell, at chemical potentials midway between those of the film's equilibria with its two neighbouring solids. In rev-vdW-DF2's tests of this slab with Cl, CO and an adatom, a finer k-mesh than the energies' moved an energy of adsorption by up to 0.006 eV (0.5%), a wider cell (where the site was the same) by 0.01 eV (1.0%), and more held layers by 0.03 eV (2.5%), where the percentages are of those energies' mean size.", "method": "Plane-wave PAW DFT in our DFT code. rev-vdW-DF2 made the structures and vibrations, from starts that learned potentials proposed, and r²SCAN+rVV10, optB88-vdW and RPBE are single points on those structures. optB88-vdW is close kin to rev-vdW-DF2, so their agreement shows little, and RPBE has no dispersion, so it binds large fragments too weakly. A star marks what is adsorbed. Each fragment is alone in its cell on a clean face, where a film that grows is crowded and rough. Energies are electronic, with no zero-point energy unless they say so. The slab is Nb27Si60, with its lowest 45 atoms held, in a cell of 1.53 nm² by 22.5 Å, with a dipole correction. Its k-mesh is 2×2 shifted for structures and 3×3 shifted for energies, which are extrapolated from a Gaussian smearing of 0.2 eV. Each energy had a search for lower electronic states. rev-vdW-DF2's also tested for a magnet, and the other methods have spin only where it found one. Wavenumbers are with the slab held still, so by the reduced mass the stretch of a bond to one of its atoms is too low, by up to about half where that atom is much the lighter. Reactants and products are each at their lowest found, and apart, from runs that aren't among those timed here. Atoms count as bonded within 1.22 times the sum of their covalent radii plus 0.1 Å, and hollows of different stacking aren't told apart.", "search": "The learned potential PET-MAD began 18 scans and 40 guesses with the bonds half made, and refined the lowest, which it also tried at 24 other places. Another learned potential climbed from 32 copies of the lowest tops. DFT tried 3 of the lowest paths, and a lower one may exist. Moves between sites and conformers are taken to be faster than the step. One calculator jumped between all these structures, which is the likely cause of any warning on its trajectory's energy.", "known_errors": ["Against 15 barriers of small molecules on Ru, Rh, Ir and NiAl, derived from measurements (three are those of functionals that match molecular beams, one of them RPBE), the mean absolute error was 0.41 eV (46% of the mean size) in rev-vdW-DF2, 0.50 (55%) in r²SCAN+rVV10, 0.35 (39%) in optB88-vdW and 0.16 (18%) in RPBE. On average rev-vdW-DF2 put the 7 from the gas 0.56 eV (77%) too low, the 5 splittings on the surface 0.29 eV (31%) too low and the 3 recombinations 0.28 eV (22%) too high. In rev-vdW-DF2, 29 differences between them of over 0.2 eV (0.87 on average) were 58% off, and 86% had the right sign. So rev-vdW-DF2 missed our pass mark (0.2 eV and 25%, with differences under 50% off and 85% right in sign). RPBE met it. Trends between faces are barely tested. No measured case had a halogen, a precursor or a large ligand, or was on Mo or a silicide.", "A random 162 steps were searched again on PET-MAD alone, about three times as hard and from another seed. In rev-vdW-DF2 its top was over 0.1 eV lower (about 14% of a typical barrier) in 24, and that much higher in 11. Only 10 of the lower ones were converged saddles that lead to the products, and those were at most 0.5 eV lower.", "As a test of the program alone, VASP made r²SCAN+rVV10 single points on the same structures for 1099 steps of smaller fragments without spin. Its barriers differed from our DFT code's by a mean 0.004 eV (0.6% of their mean size), and by at most 0.03."], "outcome": "The top is a saddle that was converged on DFT's forces, with a negative curvature along its mode. DFT relaxations from its two sides gave the structures before and after it. Those could stop at 0.05 eV/Å, so either may be a shelf and no true minimum.", "top_above_the_reactants_eV": {"rev-vdW-DF2": 1.2, "r²SCAN+rVV10": 1.24, "optB88-vdW": 1.24, "RPBE": 1.16, "range": "0.08 eV, 7% of their mean size (0.04 eV without RPBE)"}, "reaction_energy_eV": {"rev-vdW-DF2": 0.67, "r²SCAN+rVV10": 0.75, "optB88-vdW": 0.71, "RPBE": 0.56, "range": "0.19 eV, 28% of their mean size (0.08 eV without RPBE)", "signs": "agree"}, "rates": {"about": "By transition-state theory, at kT/h over the highest in free energy of the top and the two sides, with no tunnelling, diffusion or count of equivalent paths. Where two fragments meet, a constant is per site, and is to be multiplied by both coverages. The adsorbate's atoms vibrate harmonically on a rigid slab, with imaginary modes and those under 50 cm⁻¹ raised to that, which understates the entropy of what is loosely bound.", "°C": [200, 300, 400], "forward": {"rev-vdW-DF2_zero_point_change_to_the_top_eV": -0.09, "rev-vdW-DF2_prefactor_over_the_top_at_300_°C_per_s": "3.6e+12", "log10_rate_constant_per_s": {"rev-vdW-DF2": [0.7, 2.7, 4.2], "r²SCAN+rVV10": [0.3, 2.4, 4.0], "optB88-vdW": [0.3, 2.4, 3.9], "RPBE": [1.2, 3.2, 4.6], "range": [0.9, 0.8, 0.7], "range_without_RPBE": [0.4, 0.3, 0.3]}}, "backward": {"rev-vdW-DF2_zero_point_change_to_the_top_eV": 0.0, "rev-vdW-DF2_prefactor_over_the_top_at_300_°C_per_s": "3.7e+11", "log10_rate_constant_per_s": {"rev-vdW-DF2": [6.0, 6.9, 7.6], "r²SCAN+rVV10": [6.5, 7.3, 7.9], "optB88-vdW": [5.9, 6.9, 7.5], "RPBE": [5.3, 6.4, 7.1], "range": [1.2, 0.9, 0.8], "range_without_RPBE": [0.6, 0.4, 0.4]}}}, "in_rev-vdW-DF2": {"apart": {"NH3*": "N to 1 Nb", "F*": "F to 1 Nb and 1 Si", "HF*": "no bond to the slab", "NH2*": "N to 1 Nb and 1 Si"}, "along_the_path": {"before": {"eV_against_the_top_on_the_structures_mesh": -0.5, "parting_N1–H4_Å": 1.05, "forming_H4–F5_Å": 1.67, "bonded": "N to 1 Si; F to 1 Nb"}, "top": {"eV_against_the_top_on_the_structures_mesh": 0.0, "parting_N1–H4_Å": 1.66, "forming_H4–F5_Å": 1.0, "bonded": "N to 1 Si; F to 1 Nb"}, "after": {"eV_against_the_top_on_the_structures_mesh": -0.58, "parting_N1–H4_Å": 4.25, "forming_H4–F5_Å": 0.95, "bonded": "N to 1 Nb and 1 Si"}}, "at_the_top": {"bonds_to_the_slab_Å": {"N1–Si(s)": [1.81], "F5–Nb(s)": [2.51]}, "own_bonds_Å": {"N1–H2": 1.02, "N1–H3": 1.03, "H4–F5": 1.0}, "bader_charge_e": -0.78, "bader_charges_e": {"N1": -1.46, "H2": 0.39, "H3": 0.38, "H4": 0.67, "F5": -0.76}, "work_function_eV": {"clean": 4.98, "with_it": 4.6}, "d_band_centre_of_the_bonded_atoms_when_clean_eV": 0.64, "largest_move_of_a_slab_atom_Å": 0.18, "wavenumbers_cm-1": "95i 90 143 176 218 450 535 627 752 974 1068 1484 2620 3295 3441", "structure_Å": "N1 0.00 0.00 1.50; H2 -0.32 0.82 2.02; H3 0.98 -0.22 1.72; H4 -0.84 -1.38 1.89; F5 -1.37 -2.22 1.80; Si(s) -0.65 -0.27 -0.17; Nb(s) -1.54 -2.68 -0.66"}}, "run_times": ["a search for a fragment's poses with the learned potential PET-MAD (91 atoms): 166 s on 16 vCPUs (AMD EPYC).", "a search for a step's saddles with the learned potential PET-MAD (92 atoms): 1,419 s on 16 vCPUs (Intel Xeon).", "rev-vdW-DF2 search for a saddle and its ends in our DFT code, with the learned potential PET-MAD choosing the steps, 2 runs (92 atoms): 370 to 542 s each on 16 vCPUs (AMD EPYC).", "rev-vdW-DF2 relaxation of a slab in our DFT code (87 atoms): 33 s on 16 vCPUs (AMD EPYC).", "rev-vdW-DF2 single point on a slab in our DFT code, with a search for lower electronic states, 3 runs (87 to 92 atoms): 16 to 299 s each on 16 vCPUs (AMD EPYC, Intel Xeon).", "r²SCAN+rVV10 single point on a slab in our DFT code, with a search for lower electronic states, 2 runs (87 to 92 atoms): 100 to 126 s each on 16 vCPUs (AMD EPYC).", "optB88-vdW single point on a slab in our DFT code, with a search for lower electronic states, 2 runs (87 to 92 atoms): 36 to 45 s each on 16 vCPUs (AMD EPYC).", "RPBE single point on a slab in our DFT code, with a search for lower electronic states, 2 runs (87 to 92 atoms): 31 to 105 s each on 16 vCPUs (AMD EPYC, Intel Xeon).", "searches for saddles and their ends with a learned potential, and not DFT (92 atoms): 34 s on one shared H100.", "rev-vdW-DF2 force constants of an adsorbate by finite differences in our DFT code (92 atoms): 410 s on 16 vCPUs (AMD EPYC)."]}